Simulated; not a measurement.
{"formula": "K2PbIn2O6", "space_group": "C2/m", "property": "electric field gradients and quadrupole couplings", "method": {"name": "r²SCAN", "program": "dft", "known_error": "In our tests on 74 crystals, 83 quadrupole couplings of various elements lay typically 10% from the measured ones, and within 25% four times in five, though small ones can be far off."}, "notes": ["The gradients are for atoms at rest. Vzz is the tensor's principal value of largest size. A coupling is the size of eQVzz/h, for the isotope's tabulated quadrupole moment Q (Stone, IAEA, INDC(NDS)-0833, 2021). A site's number counts its element's sites in the structure's order.", "Spin–orbit coupling is left out, which can move the gradients at and beside Pb and In. In our tests it moved some heavy elements' by next to nothing, and Bi's in Bi₂Se₃ by over half.", "We haven't compared a gradient at Pb with measurement, so the known error doesn't cover it.", "The remaining notes are on the crystal's structure and ground state.", "The gap of an oxide of Zn, Cd, In or tetravalent Sn in r²SCAN is often half the real one."], "caution": "Some of these results are doubtful; see the notes after them.", "structure": {"cell": {"a": 5.709, "b": 9.872, "c": 6.564, "beta": 107.15}, "sites": [["K", "4g", 0, 0.169, 0], ["Pb", "2c", 0, 0, 0.5], ["In", "4h", 0, 0.3347, 0.5], ["O", "4i", 0.2693, 0, 0.3219], ["O", "8j", 0.225, 0.1687, 0.6788]], "relaxed_in": "r²SCAN", "starting_structure": "a calculated one from the Alexandria database"}, "values": {"sites": {"K": {"Vzz_1e21_V_per_m2": -3.62, "asymmetry": 0.04, "isotope": "39K", "quadrupole_coupling_size_MHz": 5.27, "highest_NQR_line_MHz": 2.64}, "Pb": {"Vzz_1e21_V_per_m2": 16.3, "asymmetry": 0.18}, "In": {"Vzz_1e21_V_per_m2": 6.95, "asymmetry": 0.12, "Vzz_axis": "at 63° to its shortest bond (to O)", "isotope": "115In", "quadrupole_coupling_size_MHz": 130, "highest_NQR_line_MHz": 21.6}, "O1": {"Vzz_1e21_V_per_m2": 4.75, "asymmetry": 0.72, "isotope": "17O", "quadrupole_coupling_size_MHz": 2.94, "highest_NQR_line_MHz": 0.815}, "O2": {"Vzz_1e21_V_per_m2": 4.45, "asymmetry": 0.98, "isotope": "17O", "quadrupole_coupling_size_MHz": 2.76, "highest_NQR_line_MHz": 0.732}}}, "ground_state": {"method": "r²SCAN", "program": "dft", "energy_above_hull_meV_per_atom": 0, "magnetic_order": "none"}, "notes_on_the_results": {"notes": ["By Löwdin's projections, In's p orbital along the axis of Vzz holds 0.41 electrons, and the two across it 0.41 each on average. These counts move charge from anions to cations, so they compare only between sites with like neighbours, and to about 0.03 electron. In our tests an imbalance of under 0.2 electron followed the gradient poorly.", "Where the asymmetry is near 1, Vzz's sign and axis say little."]}, "run_times": {"this_property": ["r²SCAN single point with electric field gradients (11 atoms, 245 k-points): 25 s on 4 vCPUs (Intel Xeon).", "r²SCAN single point (11 atoms, 245 k-points): 31 s on 4 vCPUs (Intel Xeon).", "Together these used 3.7 vCPU-minutes."]}}